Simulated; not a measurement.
{"formula": "Th2Fe7", "space_group": "R-3m", "property": "plasma frequency and Fermi velocity", "method": {"name": "r²SCAN", "program": "The DFT code and BoltzTraP2 26.3.1", "known_error": "In our tests on 28 metals, its plasma frequencies missed the measured ones by 13% in the median and were mostly too high, most of all in the magnets Fe and FeSn, at 1.7 and 2.6 times the measured."}, "notes": ["BoltzTraP2 interpolated the bands from 595 irreducible k-points. The sums over the Fermi surface are at 300 K, without spin–orbit coupling. The plasma frequency is Drude's, unscreened. All electrons are taken to have one mean free path λ, which isn't calculated. Correlations that make electrons heavier are left out.", "These are the figures of the magnetic order that is given, and can change much with that order.", "The remaining notes are on the crystal's structure and ground state.", "r²SCAN puts the magnetic metals Cr, Fe and Co too low in energy beside many of their compounds, so one that has been made can seem unstable, most of all where that element is among its competing phases.", "r²SCAN can give a metal moments that are too large, or that the real one lacks, and can choose the wrong order."], "values": {"plasma_frequency_eV": 2.71, "rms_fermi_velocity_1e5_m_per_s": 2.43, "resistivity_times_mean_free_path_1e-16_ohm_m2": 18.3, "lowest_plasma_frequency_eV": 2.44, "highest_plasma_frequency_eV": 2.84, "resistivity_times_mean_free_path_along_best_axis_1e-16_ohm_m2": 16.0, "resistivity_times_mean_free_path_along_worst_axis_1e-16_ohm_m2": 25.7, "spin_polarisation_of_current_percent": 6}, "structure": {"cell": {"a": 5.172, "c": 37.274}, "sites": [["Th", "6c", 0, 0, 0.3514], ["Th", "6c", 0, 0, 0.4494], ["Fe", "3a", 0, 0, 0], ["Fe", "6c", 0, 0, 0.1122], ["Fe", "6c", 0, 0, 0.2218], ["Fe", "9d", 0.5, 0, 0.5], ["Fe", "18h", 0.1684, 0.8316, 0.7243]], "relaxed_in": "r²SCAN", "starting_structure": "a calculated one from the Materials Project"}, "ground_state": {"method": "r²SCAN", "program": "dft", "energy_above_hull_meV_per_atom": 35, "magnetic_order": "ferromagnetic"}, "notes_on_the_results": {"notes": ["The plasma frequency is 2.84 eV in the ab plane and 2.44 along c, with a root mean square of 2.71.", "The resistivity times λ is 16.0 × 10⁻¹⁶ Ω m² in the ab plane and 25.7 along c, with a harmonic mean of 18.3.", "The mean plasma frequency is 1.97 eV for the majority spin and 1.86 eV for the minority spin, which add in squares. In these sums the two spins have 0.22 and 0.55 states per eV and atom, with root-mean-square velocities of 3.33 and 1.97 × 10⁵ m/s. With one relaxation time, the current's spin polarisation is 6%, in favour of the majority spin."]}, "run_times": {"this_property": ["r²SCAN single point with band energies, 13 runs (18 atoms, 392 k-points, spin-polarised): from 26 s (bands at 42 k-points) to 3.2 min (bands at 160 k-points) on 16 vCPUs, summing to 21 min.", "BoltzTraP2, band interpolation and Boltzmann transport, 4 runs (18 atoms): from 5 s (28 bands, 42 irreducible k-points) to 12 s (30 bands, 595 irreducible k-points) on 4 vCPUs (AMD EPYC), summing to 32 s.", "Together these used 5.6 vCPU-hours."]}}